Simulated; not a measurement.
{"formula": "RbGeCl3", "space_group": "P2_1/m", "property": "relaxed structure and formation energy", "method": {"name": "r²SCAN+rVV10", "program": "dft", "known_error": "On compounds with a large volume per atom in our tests, it missed measured formation enthalpies by 0.06 eV per atom and volumes by 1.7% on average. Its competing phases and elements may have used one too. Put on one zero, their energies agreed within 0.13 meV per atom in nine of ten, but about one magnetic run in fifty ended in another state."}, "notes": ["A learned potential took the relaxation's first steps, and DFT finished it. No distortion of lower symmetry was looked for, except any that an order of spins or orbitals brings, so the crystal may be unstable against one.", "The hull is built from a list of measured and predicted phases of these elements, in the same method. Most of those were relaxed by a learned potential and then loosely by DFT, which in a few left the potential's cell as it was.", "A label such as Cl1 counts that element's sites, in the structure's order.", "The formation energy is relative to bcc Rb, diamond Ge and Cl₂ molecules.", "The gap of a halide in r²SCAN+rVV10 is typically 25 to 35% too narrow, by our tests."], "structure": {"cell": {"a": 5.759, "b": 6.874, "c": 7.743, "beta": 105.28}, "sites": [["Rb", "2e", 0.177, 0.25, 0.2901], ["Ge", "2e", 0.4235, 0.25, 0.8811], ["Cl", "2e", 0.8239, 0.25, 0.8679], ["Cl", "4f", 0.3078, 0.0022, 0.6745]], "relaxed_in": "r²SCAN+rVV10", "before_relaxation": {"source": "a measured one from the Crystallography Open Database", "space_group": "P2_1/m", "cell": {"a": 5.8, "b": 6.941, "c": 7.988, "beta": 106.34}, "sites": [["Rb", "2e", 0.1743, 0.25, 0.2943], ["Ge", "2e", 0.4262, 0.25, 0.8795], ["Cl", "2e", 0.8239, 0.25, 0.8744], ["Cl", "4f", 0.3122, 0.0062, 0.6767]]}}, "values": {"formation_energy_eV_per_atom": -1.565, "energy_above_hull_meV_per_atom": 0, "cohesive_energy_eV_per_atom": 3.33, "band_gap_eV": 3.99, "gap_is_direct": true, "least_direct_gap_eV": 3.99, "density_g_per_cm3": 2.97, "volume_Å3_per_atom": 29.57, "magnetic_order": "none", "dimensions_of_bonding": 3, "is_polar": false, "nearest_neighbours_Å": {"Ge–Cl": 2.31, "Rb–Cl": 3.34}, "neighbours": {"Rb": "9 Cl at 3.34 to 3.65 Å", "Ge": "3 Cl (2 at 2.31 and 1 at 2.34 Å) [GeCl₃ trigonal pyramid]", "Cl1": "1 Ge at 2.34 Å and 3 Rb (1 at 3.36 and 2 at 3.65 Å)", "Cl2": "1 Ge at 2.31 Å and 3 Rb (1 at 3.34, 1 at 3.36 and 1 at 3.38 Å)"}, "shortest_distances_of_other_pairs_Å": {"Rb–Ge": 3.8, "Ge–Ge": 3.89}, "lowest_mixture_of_other_formulas": [{"formula": "Rb2GeCl6", "space_group": "Fm-3m", "share_of_atoms": 0.9, "formation_energy_eV_per_atom": -1.708, "structure_is_by_analogy": true}, {"formula": "Ge", "share_of_atoms": 0.1}], "energy_above_that_mixture_meV_per_atom": -28}, "measured": ["Measured at an unlisted temperature: a = 5.800 Å, b = 6.941 Å, c = 7.988 Å and β = 106.34° (Zeitschrift für Naturforschung B 33, 366, 1978; COD 7221358). The relaxed volume is 4.2% smaller. In the measured cell, the relaxed fractional coordinates put every atom within 0.06 Å of its measured place. One Rb atom's nearest Ge in the measured crystal lies at 3.98 Å, and in the relaxed one those two lie 3.80 Å apart. Either the calculation or the measurement may be at fault, since published coordinates are often much less sure than the cell.", "Measured: optical gap 3.9 eV (powder, UV-visible absorption edge).", "Measured: volume 30.86 Å³/atom (diffraction)."], "notes_on_the_results": {"notes": ["Another structure of this formula, one built by analogy with a form of RbGeI₃, in space group P2_12_12_1, lies 9 meV per atom above the crystal.", "No moments survive from a start with parallel spins.", "The band gap is direct, at a point near k = (0.5, 0.23, −0.48). Here k is in the reciprocal axes of the conventional cell."]}, "run_times": {"relaxation_and_ground_state": ["r²SCAN+rVV10 single point (10 atoms, 30 k-points, spin-polarised): 16 s on 4 vCPUs (AMD EPYC).", "r²SCAN+rVV10 single point (10 atoms, 150 k-points): 7 s on 16 vCPUs (AMD EPYC).", "r²SCAN+rVV10 relaxation (10 atoms, 30 k-points, 6 steps): 7 s on 16 vCPUs (AMD EPYC).", "r²SCAN+rVV10 single point with band energies, 2 runs (10 atoms, 36 k-points): 7 s (bands at 45 k-points) and 9 s (bands at 100 k-points) on 16 vCPUs (AMD EPYC).", "r²SCAN+rVV10 single point with band energies (10 atoms, 36 k-points, bands at 37 k-points): 15 s on 4 vCPUs (AMD EPYC).", "Together these used 10 vCPU-minutes."]}}